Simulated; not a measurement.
{"formula": "ScPt2In", "space_group": "Fm-3m", "property": "surface energy and work function", "of": {"face": "(1 1 1)", "termination": "half a plane of In, with Pt at 0.95 Å beneath it as cut"}, "method": {"name": "r²SCAN on a slab", "program": "dft", "known_error": "In our r²SCAN tests, work functions were 0.2 eV too low on average and up to 0.7 (37 faces of 16 crystals), and five elements' mean surface energies within 21% of measurement; compounds' are untested."}, "notes": ["The surface stress is rough: in our test on one face of a metal, it went from 0.8 to 1.9 N/m with the mesh and the thickness.", "The cut leaves half of one plane on each side, and a face that ends in a whole plane can have very different values.", "The cut breaks 21.5 Pt–In (2.84 Å), 16.2 Pt–Pt (3.27 Å), 16.2 Sc–In (3.27 Å) and 10.8 Sc–Pt (2.84 Å) bonds per nm², for the two new faces together.", "The slab is bare and stoichiometric. A learned potential (PET-OMat) chose its cut and starting positions, from which r²SCAN relaxed it. A reconstruction may have been missed, and no other thickness was tried.", "The values leave out spin–orbit coupling.", "The remaining notes are on the crystal's structure and ground state.", "A real form can lie above another if it is made at high pressure or temperature. DFT can also misrank two forms, as r²SCAN puts rutile above anatase, and hcp Co above bcc."], "values": {"surface_energy_J_per_m2": 1.36, "work_function_eV": 4.52, "tensile_surface_stress_averaged_over_directions_N_per_m": 1.4, "outer_atoms_move_out_from_slab_middle_A": {"In": -0.12}}, "structure": {"cell": {"a": 6.547}, "sites": [["Sc", "4a", 0, 0, 0], ["Pt", "8c", 0.25, 0.25, 0.25], ["In", "4b", 0.5, 0.5, 0.5]], "relaxed_in": "r²SCAN", "starting_structure": "a calculated one from the Materials Project", "slab": {"atoms": 32, "thickness_A": 15.1, "surface_cell": {"a": 4.63, "b": 8.02, "gamma": 90.0}}}, "ground_state": {"method": "r²SCAN", "program": "dft", "energy_above_hull_meV_per_atom": 12, "magnetic_order": "none"}, "notes_on_the_results": {"notes": ["Another cut of this face gives 1.42 J/m², as the mean of its two sides.", "The remaining notes are on the crystal's structure and ground state.", "The crystal lies 12 meV per atom above another structure of this formula, one from our own calculations in space group Pmma."]}, "run_times": {"this_property": ["The learned potential PET-OMat, first guess at the structure, which DFT may not use (4 atoms): 10 s on 4 vCPUs (AMD EPYC).", "The learned potential PET-OMat, screening and relaxations of candidate slabs, 3 runs (at most 112 atoms): from 27 s (1 face) to 1.7 min (8 faces) on 16 vCPUs (AMD EPYC), summing to 2.8 min.", "r²SCAN relaxation in a fixed cell (28 atoms, 48 k-points, cell with vacuum, 4 steps): 2.0 min on 4 vCPUs (Intel Xeon 6975P-C).", "r²SCAN relaxation in a fixed cell, 3 runs (64 k-points, cell with vacuum): from 14 s (16 atoms, 4 steps) to 18 s (20 atoms, 5 steps) on 16 vCPUs, summing to 48 s.", "r²SCAN relaxation in a fixed cell (32 atoms, 40 k-points, cell with vacuum, 8 steps): 5 s on one H100 GPU.", "r²SCAN single point, 7 runs: from 57 s (4 atoms, 2,592 k-points) to 4.5 min (32 atoms, 84 k-points, cell with vacuum) on 4 vCPUs, summing to 14 min.", "r²SCAN single point, 2 runs (20 atoms, 144 k-points, cell with vacuum): 14 to 21 s each on 16 vCPUs (AMD EPYC).", "Together these used 2.2 vCPU-hours and 5 s of an H100.", "These runs were for 5 cuts of its faces together."]}}